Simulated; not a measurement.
{"formula": "Ba3InRhO6", "space_group": "R-3c", "property": "band gap under pressure", "method": {"name": "r²SCAN, from cells of slightly less and more volume with the shape and atoms relaxed, at 0 K", "program": "dft", "known_error": "In our tests of r²SCAN on nine mostly stiff crystals without moments, the gap's dE/d ln V was on average 1.0 eV from the measured one and its dE/dP 7 meV per GPa, though a soft crystal's error per GPa can be many times that."}, "notes": ["The remaining notes are on the crystal's structure and ground state.", "The gap of an oxide of Zn, Cd, In or tetravalent Sn in r²SCAN is often half the real one."], "values": {"gap_slope_with_pressure_meV_per_GPa": 41.7, "gap_slope_with_log_volume_eV": -4.65, "least_direct_gap_slope_with_log_volume_eV": -4.98, "hydrostatic_bulk_modulus_GPa": 111}, "structure": {"cell": {"a": 10.16, "c": 11.635}, "sites": [["Ba", "18e", 0.3678, 0, 0.25], ["In", "6a", 0, 0, 0.25], ["Rh", "6b", 0, 0, 0], ["O", "36f", 0.018, 0.1647, 0.3843]], "relaxed_in": "r²SCAN", "starting_structure": "a guess, made by putting other elements into another crystal's structure, and relaxing or resizing it with learned potentials"}, "ground_state": {"method": "r²SCAN", "program": "dft", "energy_above_hull_meV_per_atom": 0, "band_gap_eV": 2.3, "magnetic_order": "none"}, "notes_on_the_results": {"notes": ["With 2% less and more volume (steps of 0.02 in ln V), and the shape and atoms relaxed, the pressure changes by +2.33 and −2.13 GPa, which is a bulk modulus of 111 GPa. Each 1% of volume changes a by 0.36% and c by 0.28%.", "The r²SCAN gap changes by +94 meV when squeezed and by −92 meV when stretched, so dE/d ln V is −4.65 eV and dE/dP is 41.7 meV per GPa.", "The least direct gap changes by +100 meV when squeezed and by −99 meV when stretched, so its dE/d ln V is −4.98 eV and its dE/dP is 44.7 meV per GPa."]}, "run_times": {"this_property": ["r²SCAN relaxation in a fixed cell, 5 runs (22 atoms, 128 k-points): from 9 s (2 steps) to 22 s (4 steps) on 16 vCPUs (AMD EPYC), summing to 73 s.", "r²SCAN single point with band energies, 3 runs (22 atoms, 32 k-points, bands at 24 k-points): 26 to 28 s each on 4 vCPUs (AMD EPYC), summing to 82 s.", "Together these used 25 vCPU-minutes."]}}